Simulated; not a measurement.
{"formula": "BaAu2GeSe3S", "space_group": "P1", "property": "Raman spectrum", "method": {"name": "harmonic modes at Γ, from force constants by displacements in r²SCAN+rVV10, and Born charges and Raman tensors by perturbation theory in r²SCAN, with Placzek's formula for a powder's areas at 532 nm and 300 K, off resonance", "program": "The DFT code, with our own scripts for the modes, their symmetries and their areas", "known_error": "In our tests on 40 insulators, half of 110 measured Raman lines were met within 1.4%, and nine in ten within 7%; the line of largest area was the one that is measured strongest in 8 of 10 crystals (whose spectra we took from memory), and no efficiency was set against a measured one."}, "notes": ["Strongest means of largest area. Widths aren't calculated, and a narrow line may stand taller.", "Only a few kinds of bond are examined in naming a mode's motion, so it may also stretch others.", "Stability away from Γ wasn't calculated.", "The values leave out spin–orbit coupling."], "caution": "Some of these results are doubtful; see the notes after them.", "values": {"lines_allowed_by_symmetry": 21, "strongest_line_cm-1": 214, "strongest_line_percent_of_area": 41, "strongest_line_efficiency_1e-9_per_cm_per_sr": 5800, "total_efficiency_1e-9_per_cm_per_sr": 14000, "lines": [{"frequency_cm-1": 29, "symmetry": "A", "area_percent_of_strongest": null, "kinetic_energy_and_motion": "Ba 55%, Se 20%, Au 20%"}, {"frequency_cm-1": 33, "symmetry": "A", "area_percent_of_strongest": null, "kinetic_energy_and_motion": "Ba 48%, Au 25%, Se 24%"}, {"frequency_cm-1": 49, "symmetry": "A", "area_percent_of_strongest": null, "kinetic_energy_and_motion": "Au 83%"}, {"frequency_cm-1": 59, "symmetry": "A", "area_percent_of_strongest": 4, "kinetic_energy_and_motion": "Au 49%, Ba 36%"}, {"frequency_cm-1": 68, "symmetry": "A", "area_percent_of_strongest": 14, "kinetic_energy_and_motion": "Au 80%"}, {"frequency_cm-1": 72, "symmetry": "A", "area_percent_of_strongest": 4, "kinetic_energy_and_motion": "Se 36%, Ge 27%, Au 18%"}, {"frequency_cm-1": 81, "symmetry": "A", "area_percent_of_strongest": 12, "kinetic_energy_and_motion": "Au 99%"}, {"frequency_cm-1": 99, "symmetry": "A", "area_percent_of_strongest": "<1", "kinetic_energy_and_motion": "Ba 32%, Se 32%, Ge 25%"}, {"frequency_cm-1": 109, "symmetry": "A", "area_percent_of_strongest": "<1", "kinetic_energy_and_motion": "Se 72%, Ba 24%"}, {"frequency_cm-1": 116, "symmetry": "A", "area_percent_of_strongest": 2, "kinetic_energy_and_motion": "Se 81%"}, {"frequency_cm-1": 128, "symmetry": "A", "area_percent_of_strongest": 5, "kinetic_energy_and_motion": "Se 51%, Ge 28%"}, {"frequency_cm-1": 135, "symmetry": "A", "area_percent_of_strongest": 6, "kinetic_energy_and_motion": "Se 60%, Ge 16%"}, {"frequency_cm-1": 169, "symmetry": "A", "area_percent_of_strongest": 1, "kinetic_energy_and_motion": "S 73%, Se 19%"}, {"frequency_cm-1": 190, "symmetry": "A", "area_percent_of_strongest": 34, "kinetic_energy_and_motion": "Se 99%"}, {"frequency_cm-1": 202, "symmetry": "A", "area_percent_of_strongest": 26, "kinetic_energy_and_motion": "Se 76%, Au 18%"}, {"frequency_cm-1": 214, "symmetry": "A", "area_percent_of_strongest": 100, "kinetic_energy_and_motion": "Se 74%, Ge 15%"}, {"frequency_cm-1": 224, "symmetry": "A", "area_percent_of_strongest": 6, "kinetic_energy_and_motion": "Se 62%, Au 36%"}, {"frequency_cm-1": 266, "symmetry": "A", "area_percent_of_strongest": 4, "kinetic_energy_and_motion": "Ge 57%, Se 42%"}, {"frequency_cm-1": 273, "symmetry": "A", "area_percent_of_strongest": 1, "kinetic_energy_and_motion": "Ge 61%, Se 39%"}, {"frequency_cm-1": 311, "symmetry": "A", "area_percent_of_strongest": 12, "kinetic_energy_and_motion": "S 87%; stretches Au–S"}, {"frequency_cm-1": 357, "symmetry": "A", "area_percent_of_strongest": 9, "kinetic_energy_and_motion": "S 71%, Ge 28%; stretches Ge–S"}], "optical_modes_by_where_symmetry_allows_them": {"Raman and infrared": "21A"}, "mean_electronic_permittivity": 7.08}, "structure": {"cell": {"a": 6.605, "b": 6.539, "c": 6.601, "alpha": 77.55, "beta": 59.74, "gamma": 60.65}, "sites": [["Ba", "1a", 0, 0, 0], ["Au", "1a", 0.4775, 0.3375, 0.6877], ["Au", "1a", 0.5014, 0.6854, 0.3264], ["Ge", "1a", -0.0007, 0.5015, 0.5115], ["Se", "1a", 0.3769, 0.4917, 0.1614], ["Se", "1a", 0.6251, 0.849, 0.5204], ["Se", "1a", 0.9589, 0.1625, 0.5011], ["S", "1a", 0.0226, 0.508, 0.8376]], "relaxed_in": "r²SCAN+rVV10", "starting_structure": "a calculated one from the Open Quantum Materials Database"}, "ground_state": {"method": "r²SCAN+rVV10", "program": "dft", "energy_above_hull_meV_per_atom": 25, "magnetic_order": "none"}, "notes_on_the_results": {"notes": ["Its lines under 50 cm⁻¹ aren't counted among the strongest, in the shares or in the efficiencies. They lie close to the laser's own line, and their areas go nearly as the inverse square of an unsure frequency. As calculated, and in percent of the strongest line above 50 cm⁻¹, those areas are 38 at 29, 17 at 33 and 86 at 49 cm⁻¹.", "In the vibration at 214 cm⁻¹, with the largest move of an atom taken as 0.1 Å, the first-order changes of length include +0.02 Å for Ge–S (2.25 Å long), +0.11 to +0.13 Å for Ge–Se (2.38 Å long), −0.04 to 0.00 Å for Au–Se (2.44 to 2.46 Å long), −0.05 to 0.00 Å for Ba–S (3.32 to 3.52 Å long, and changing most at 3.52) and −0.06 to +0.01 Å for Ba–Se (3.34 to 3.53 Å long, and changing most at 3.53).", "For the three strongest lines above 50 cm⁻¹, the sites with at least 15% of the kinetic energy are: Se3 (27%), Se2 (24%), Se1 (23%) and Ge (15%) in the A line at 214 cm⁻¹; Se1 (53%) and Se2 (46%) in the A line at 190 cm⁻¹; Se3 (74%) and Au1 (18%) in the A line at 202 cm⁻¹. An element's sites are numbered in the structure's order.", "With a least direct gap of only 0.80 eV in r²SCAN+rVV10, the Raman strengths are rough, and in our test a gap of 1.2 eV gave ZnO the wrong strongest line. They grow fast as a gap narrows, so any error in the gap shows in them, and a laser of 2.33 eV that is near the real gap, or above it, gives other strengths, by resonance.", "Polar modes are given at their transverse frequencies, with only the Raman area that is scattered within about 15 cm⁻¹ of those. Their longitudinal and oblique waves scatter at other frequencies, up to 369 cm⁻¹, and are left out of the lines, the total and the shares.", "The remaining notes are on the crystal's structure and ground state.", "At its size, the gap in r²SCAN+rVV10 is typically 20 to 40% too narrow, by our tests, and can be under half the real one."]}, "run_times": {"this_property": ["r²SCAN+rVV10 finite-difference Γ-point phonons with their ground state (8 atoms, 6×6×6 k-mesh): 11 min on 16 vCPUs (Intel Xeon).", "r²SCAN DFPT permittivity and Born charges with their ground state (8 atoms, 6×6×6 k-mesh, further k-points of its own for the field's response): 2.4 min on 16 vCPUs (AMD EPYC).", "r²SCAN DFPT Raman tensors and χ⁽²⁾ with their ground state (8 atoms, 4×4×4 k-mesh, 7×7×7 k-mesh for the density and further k-points of its own for the field's response): 30 min on 16 vCPUs (Intel Xeon).", "Together these used 11 vCPU-hours."]}}